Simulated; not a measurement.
{"formula": "RbLiNbBr6", "space_group": "P-31c", "property": "band gap", "method": {"name": "HSE06, without phonons or spin–orbit coupling", "program": "dft", "known_error": "In our one test on a magnet of a 4d or 5d metal HSE06's gap was about 2 eV wider than the measured one, and in 44 magnetic insulators of 3d metals it missed by 0.7 eV on average."}, "notes": ["An atomic sphere holds only a third to three quarters of a 4d or 5d ion's spin.", "Coordinates of k are in the reciprocal axes of the conventional cell.", "The remaining notes are on the crystal's structure and ground state.", "r²SCAN+rVV10 can choose the wrong magnetic order, or give one to a crystal that really has none."], "caution": "The crystal's structure or ground state is in some doubt; see the notes after the results.", "values": {"band_gap_eV": 1.57, "gap_type": "direct", "valence_top_at": "M", "conduction_bottom_at": "M", "least_direct_gap_eV": 1.57, "sizes_of_the_largest_moments_within_atomic_spheres_μB": {"Nb": 0.71}}, "structure": {"cell": {"a": 6.875, "c": 14.708}, "sites": [["Rb", "2b", 0, 0, 0], ["Li", "2c", "1/3", "2/3", 0.25], ["Nb", "2d", "2/3", "1/3", 0.25], ["Br", "12i", 0.0115, 0.3789, 0.6483]], "relaxed_in": "r²SCAN+rVV10", "starting_structure": "a calculated one from the Alexandria database"}, "ground_state": {"method": "r²SCAN+rVV10", "program": "dft", "energy_above_hull_meV_per_atom": 63, "band_gap_eV": 0.48, "magnetic_order": "ferromagnetic", "kind_of_order_is_decided_in_this_method": false}, "notes_on_the_results": {"notes": ["Both edges belong to the majority spin.", "The valence bands are as high at a point near k = (0.33, 0.25, 0.17), to within 0.01 eV.", "The remaining notes are on the crystal's structure and ground state.", "The magnetic order is undecided, since the lowest states are too close to rank with confidence."]}, "run_times": {"this_property": ["HSE06 single point with band energies (18 atoms, 12 k-points, bands at 5 k-points, spin-polarised): 98 s on 16 vCPUs (Intel Xeon)."]}}